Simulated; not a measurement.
{"formula": "WFeRhPt", "space_group": "I-4m2", "property": "electric field gradients and quadrupole couplings", "method": {"name": "r²SCAN", "program": "dft", "known_error": "These runs use the DFT code's usual PAW data, as the ground state did."}, "notes": ["The gradients are for atoms at rest. Vzz is the tensor's principal value of largest size.", "Spin–orbit coupling is left out, which can move the gradients at and beside W and Pt. In our tests it moved some heavy elements' by next to nothing, and Bi's in Bi₂Se₃ by over half.", "We haven't compared a gradient at W and Pt with measurement, so the known error doesn't cover it.", "The gradients are those of the magnetic state, whose order, uneven filling of the orbitals or slight distortion can give a site a gradient or an asymmetry that the structure's symmetry forbids. Where it makes a site's atoms differ, the largest is given.", "The remaining notes are on the crystal's structure and ground state.", "r²SCAN puts the magnetic metals Cr, Fe and Co too low in energy beside many of their compounds, so one that has been made can seem unstable, most of all where that element is among its competing phases.", "r²SCAN can give a metal moments that are too large, or that the real one lacks, and can choose the wrong order."], "caution": "Some of these results are doubtful; see the notes after them.", "values": {"sites": {"W": {"Vzz_1e21_V_per_m2": 2.15, "asymmetry": 0.0}, "Fe": {"Vzz_1e21_V_per_m2": 3.57, "asymmetry": 0.0}, "Rh": {"Vzz_1e21_V_per_m2": -1.22, "asymmetry": 0.0}, "Pt": {"Vzz_1e21_V_per_m2": -2.13, "asymmetry": 0.0, "Vzz_axis": "along c"}}}, "structure": {"cell": {"a": 3.833, "c": 7.676}, "sites": [["W", "2a", 0, 0, 0], ["Fe", "2b", 0, 0, 0.5], ["Rh", "2c", 0, 0.5, 0.25], ["Pt", "2d", 0, 0.5, 0.75]], "relaxed_in": "r²SCAN", "starting_structure": "a calculated one from the Alexandria database"}, "ground_state": {"method": "r²SCAN", "program": "dft", "energy_above_hull_meV_per_atom": 34, "magnetic_order": "ferromagnetic"}, "notes_on_the_results": {"notes": ["By Löwdin's projections in the DFT code, Pt's d orbitals hold 8.84 electrons, and dxy + dx²−y² − (dxz + dyz)/2 − dz² is +0.01, with z along the axis of Vzz. These counts move charge from anions to cations, so they compare only between sites with like neighbours, and to about 0.03 electron. A positive imbalance makes Vzz more positive, but uneven p orbitals, which aren't counted, often outweigh it.", "The gradient at Pt is what is left of large parts that cancel.", "At W, Fe and Rh, a coarser mesh of k-points may change the gradient by up to a quarter, or by 0.04 × 10²¹ V/m² where it is small."]}, "run_times": {"this_property": ["r²SCAN single point with electric field gradients (4 atoms, 18,000 k-points, spin-polarised): 2.6 min on 16 vCPUs (Intel Xeon).", "r²SCAN single point with electric field gradients on a coarser k-mesh as a check (4 atoms, 6,615 k-points, spin-polarised): 1.8 min on 4 vCPUs (Intel Xeon).", "r²SCAN single point (4 atoms, 3,456 k-points, spin-polarised): 2.0 min on 4 vCPUs (AMD EPYC).", "Together these used 57 vCPU-minutes."]}}